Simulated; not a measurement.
{"material": "Cu2As", "structure_type": "space group P4/nmm", "space_group": "P4/nmm (129)", "method": "Plane-wave PAW DFT, on a perfect, fully ordered crystal. r²SCAN, PBEsol and RPBE each relaxed it at 0 K within its space group, and searched its primitive cell for a lower electronic or magnetic state. Each keeps its own lattice. The main method is r²SCAN, whose lattice and moments any further method takes, with no such search. Spin–orbit coupling is left out unless it's named. The linearised Boltzmann equation was solved with harmonic phonons and their couplings from density-functional perturbation theory. It leaves out thermal expansion, anharmonicity, defects, and scattering by other electrons or by spins. A mean resistivity is that of the mean conductivity. A mean free path is the Fermi surface's ρλ over the resistivity, unless it's weighted by the current.", "lab_check": "This method missed its lab check. At room temperature the main method differed from the measured phonon-limited resistivities of 10 compounds by a factor of 1.6 on average (7 too low). Studies of one compound can differ by 70%. It differed from 16 less certain values, most of which include defects' resistance, by a factor of 1.9 on average (15 too low).", "conventional_cell_by_method": {"r²SCAN": {"a_A": 3.7798, "c_A": 5.8661}, "PBEsol": {"a_A": 3.7494, "c_A": 5.8411}, "RPBE": {"a_A": 3.8631, "c_A": 5.9968}}, "primitive_cell_in_r²SCAN": {"vectors_A": [[3.7798, 0.0, 0.0], [0.0, 3.7798, 0.0], [0.0, 0.0, 5.8661]], "fractional_sites": [["Cu", 0.0, 0.0, 0.0], ["Cu", 0.5, 0.5, 0.0], ["Cu", 0.5, 0.0, 0.3009], ["Cu", 0.0, 0.5, 0.6991], ["As", 0.5, 0.0, 0.7143], ["As", 0.0, 0.5, 0.2857]]}, "by_method": {"r²SCAN": {"resistivity_uohm_cm": {"295 K": {"along a": 12.3, "along c": 16.7, "mean": 13.5}, "373 K": {"along a": 15.8, "along c": 21.4, "mean": 17.3}, "673 K": {"along a": 28.8, "along c": 39.2, "mean": 31.6}}, "at_295_K": {"mean_free_path_nm": {"along a": 7.59, "along c": 7.85}, "current_weighted_mean_free_path_nm": {"along a": 8.02, "along c": 7.96}}, "on_the_0_K_Fermi_surface": {"electron_phonon_coupling": 0.429, "transport_coupling": {"along a": 0.491, "along c": 0.417}, "log_mean_phonon_meV": 11.3, "squared_plasma_energy_eV2": {"along a": 45.5, "along c": 28.7}}}, "PBEsol": {"resistivity_uohm_cm": {"295 K": {"along a": 11.8, "along c": 15.2, "mean": 12.7}, "373 K": {"along a": 15.1, "along c": 19.4, "mean": 16.3}, "673 K": {"along a": 27.6, "along c": 35.8, "mean": 29.9}}, "at_295_K": {"mean_free_path_nm": {"along a": 7.91, "along c": 7.94}, "current_weighted_mean_free_path_nm": {"along a": 8.37, "along c": 8.18}}, "on_the_0_K_Fermi_surface": {"electron_phonon_coupling": 0.427, "transport_coupling": {"along a": 0.471, "along c": 0.413}, "log_mean_phonon_meV": 10.9, "squared_plasma_energy_eV2": {"along a": 45.6, "along c": 31.4}}}, "RPBE": {"resistivity_uohm_cm": {"295 K": {"along a": 16.0, "along c": 20.0, "mean": 17.1}, "373 K": {"along a": 20.4, "along c": 25.5, "mean": 21.8}, "673 K": {"along a": 37.3, "along c": 47.0, "mean": 40.0}}, "at_295_K": {"mean_free_path_nm": {"along a": 6.16, "along c": 6.26}, "current_weighted_mean_free_path_nm": {"along a": 6.53, "along c": 6.38}}, "on_the_0_K_Fermi_surface": {"electron_phonon_coupling": 0.5, "transport_coupling": {"along a": 0.556, "along c": 0.483}, "log_mean_phonon_meV": 9.68, "squared_plasma_energy_eV2": {"along a": 40.0, "along c": 28.1}}}}, "mean_resistivity_at_295_K": {"range_across_methods_as_percent_of_their_mean": 30.0, "over_copper's_in_the_same_functional": {"r²SCAN": 8.15, "PBEsol": 7.85, "RPBE": 9.18}}, "convergence_in_r²SCAN_at_295_K": {"meshes": {"electrons": [16, 16, 9], "phonons": [4, 4, 3], "scattering": [16, 16, 12]}, "compared_with": "only a scattering mesh of half the divisions", "largest_change_of_the_resistivity_along_an_axis_percent": -0.6}, "run_times": ["r²SCAN relaxation of the crystal, with a search for lower electronic states, in the DFT code (6 atoms): 47 s on 32 vCPUs (AMD EPYC).", "PBEsol relaxation of the crystal, with a search for lower electronic states, in the DFT code (6 atoms): 41 s on 32 vCPUs (Intel Xeon).", "RPBE relaxation of the crystal, with a search for lower electronic states, in the DFT code (6 atoms): 33 s on 32 vCPUs (AMD EPYC).", "r²SCAN phonons and phonon-limited resistivity, in the DFT code, 2 runs (6 atoms): 613 to 665 s each on 32 vCPUs (AMD EPYC).", "PBEsol phonons and phonon-limited resistivity, in the DFT code, 2 runs (6 atoms): 353 to 495 s each on 32 vCPUs (AMD EPYC).", "RPBE phonons and phonon-limited resistivity, in the DFT code, 2 runs (6 atoms): 329 to 827 s each on 32 vCPUs (AMD EPYC, Intel Xeon)."]}